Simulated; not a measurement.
{"formula": "Ba2Rh3", "space_group": "Cmce", "property": "plasma frequency and Fermi velocity", "method": {"name": "r²SCAN", "program": "The DFT code and BoltzTraP2 26.3.1", "known_error": "In our tests on 28 metals, its plasma frequencies missed the measured ones by 13% in the median and were mostly too high, most of all in the magnets Fe and FeSn, at 1.7 and 2.6 times the measured."}, "notes": ["BoltzTraP2 interpolated the bands from 434 irreducible k-points. The sums over the Fermi surface are at 300 K, without spin–orbit coupling. The plasma frequency is Drude's, unscreened. All electrons are taken to have one mean free path λ, which isn't calculated. Correlations that make electrons heavier are left out."], "values": {"plasma_frequency_eV": 2.95, "rms_fermi_velocity_1e5_m_per_s": 4.03, "resistivity_times_mean_free_path_1e-16_ohm_m2": 24.8, "lowest_plasma_frequency_eV": 0.98, "highest_plasma_frequency_eV": 4.3, "resistivity_times_mean_free_path_along_best_axis_1e-16_ohm_m2": 12.5, "resistivity_times_mean_free_path_along_worst_axis_1e-16_ohm_m2": 158}, "structure": {"cell": {"a": 5.433, "b": 11.072, "c": 8.116}, "sites": [["Ba", "8f", 0, 0.1563, 0.4061], ["Rh", "4a", 0, 0, 0], ["Rh", "8e", 0.25, 0.4223, 0.25]], "relaxed_in": "r²SCAN", "starting_structure": "a calculated one from the Open Quantum Materials Database"}, "ground_state": {"method": "r²SCAN", "program": "dft", "energy_above_hull_meV_per_atom": 3, "magnetic_order": "none"}, "notes_on_the_results": {"notes": ["The plasma frequency is 4.30 eV along a, 2.57 along c and 0.98 along b, with a root mean square of 2.95. On their own k-mesh, these sums have 0.50 states per eV and atom at the Fermi level.", "The resistivity times λ is 12.5 × 10⁻¹⁶ Ω m² along a, 28.8 along c and 158 along b, with a harmonic mean of 24.8."]}, "run_times": {"this_property": ["r²SCAN single point with band energies, 5 runs (10 atoms, 192 k-points): from 10 s (bands at 75 k-points) to 20 s (bands at 320 k-points) on 16 vCPUs (AMD EPYC), summing to 78 s.", "BoltzTraP2, band interpolation and Boltzmann transport, 3 runs (10 atoms, 9 bands): from 4 s (75 irreducible k-points) to 5 s (434 irreducible k-points) on 4 vCPUs (AMD EPYC), summing to 13 s.", "Together these used 22 vCPU-minutes."]}}